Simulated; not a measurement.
{"formula": "BaVSi2O7", "space_group": "Cmcm", "property": "refractive index and optical absorption", "method": {"name": "r²SCAN+U by independent particles, moved to HSE06's gap, without excitons, local fields, phonons or spin–orbit coupling", "program": "dft", "known_error": "We have no test on magnets, and in our tests on 54 other crystals with direct gaps over 1.2 eV, it missed the refractive index measured below the gap by 3% on average."}, "notes": ["In a magnet one shift for all transitions is crude, and those within an ion's own shell, which colour many such crystals, are missing.", "The onsets share the error of HSE06's gap. In our tests on seven magnetic oxides of Ti or V, HSE06's gap was 0.9 to 2.2 eV wider than the measured one.", "The remaining notes are on the crystal's structure and ground state.", "The crystal's relaxation began in space group Ama2 with 22 atoms in the primitive cell, and ended within 0.03 Å of the higher symmetry of space group Cmcm.", "r²SCAN+U can choose the wrong magnetic order, or give one to a crystal that really has none.", "A U can give moments to a compound with one d electron that really has none, as it does the metal SrVO₃, and VO₂, whose ions really pair."], "caution": "Some of these results are doubtful; see the notes after them.", "structure": {"cell": {"a": 5.357, "b": 15.298, "c": 7.099}, "sites": [["Ba", "4c", 0, 0.2933, 0.25], ["V", "4c", 0, 0.6047, 0.25], ["Si", "8f", 0, 0.1038, 0.5237], ["O", "4a", 0, 0, 0], ["O", "4c", 0, 0.5003, 0.25], ["O", "4c", 0, 0.869, 0.25], ["O", "16h", 0.2498, 0.1472, 0.0624]], "relaxed_in": "r²SCAN+U (U = 1 eV on V)", "starting_structure": "a calculated one from the Materials Project"}, "values": {"refractive_index_at_long_wavelengths": 1.73, "electronic_permittivity": 2.99, "refractive_index_at_589_nm": 1.75, "refractive_index_at_589_nm_by_polarisation": {"along a": 1.71, "along b": 1.82, "along c": 1.7}, "birefringence_at_long_wavelengths": 0.118, "birefringence_at_589_nm": 0.125, "abbe_number": 56, "onset_of_direct_absorption_at_1_per_μm_eV": 5.5, "onset_above_band_gap_eV": 1.02, "onset_of_direct_absorption_at_10_per_μm_eV": 7.23, "direct_absorption_at_589_nm_per_μm": 0, "efficiency_of_an_ideal_solar_cell_0.5_μm_thick_by_direct_absorption_percent": 0.0}, "measured": ["Measured on BaVSi2O7 (suzukiite): refractive index 1.739 (at 589 nm, single value)."], "ground_state": {"method": "r²SCAN+U", "program": "dft", "energy_above_hull_meV_per_atom": 0, "magnetic_order": "antiferromagnetic"}, "notes_on_the_results": {"notes": ["Every transition is moved up by 1.72 eV, which makes the least direct gap 4.53 eV, as in HSE06. The band gap in HSE06 is 4.48 eV, and without phonons nothing is absorbed between the two.", "The transition across r²SCAN+U's least direct gap is forbidden or nearly so: its Kane energy 2|p|²/m is under 0.01 eV. The first transition at that point whose mean Kane energy is 1 eV or more lies 2.94 eV higher.", "Direct absorption that is under 1 per μm, but can still matter in a thick piece, begins at the least direct gap of 4.53 eV.", "Some polarisation reaches 1 per μm at 4.59 eV, but from 4.62 to 5.31 eV none does, and only at 6.65 eV do they all. By axis, it is first reached at 4.59 eV along a, 6.50 eV along b and 6.15 eV along c. In between, the strongest absorption falls back to 0.00 per μm, at 4.82 eV.", "Up to 12 eV, the mean ε₂, smoothed, has peaks of 0.13 at 5.5 eV, 2.7 at 7.5 eV, 3.7 at 8.3 eV and 3.2 at 11.6 eV.", "A weaker band lies below the main absorption, and the onset at 1 per μm may be either's."]}, "run_times": {"this_property": ["HSE06 single point with band energies (44 atoms, 12 k-points, bands at 4 k-points, spin-polarised): 71 s on 16 vCPUs (AMD EPYC).", "r²SCAN+U single point with independent-particle optics, 2 runs (44 atoms, 72 k-points, spin-polarised): 64 s (1 k-point for the optics, 108 empty bands) and 55 min (167 empty bands) on 16 vCPUs (AMD EPYC).", "Together these used 15 vCPU-hours."]}}